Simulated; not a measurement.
{"formula": "Rb2NaFeO3", "space_group": "Cmme", "property": "magnetic ground state among collinear orders", "method": {"name": "r²SCAN+U (U = 2.5 eV on Fe)", "program": "dft", "known_error": "On oxides and halides with a U in our tests, it told rightly whether a magnet has a net moment or is an antiferromagnet in 158 of 184, missed measured ordered moments by 0.3 μB on average, and gave an order to 10 of 11 that really have none. Its competing phases and elements may have used any of our builds. Put on one zero, their energies agreed within 0.13 meV per atom in nine of ten, but about one magnetic run in fifty ended in another state."}, "notes": ["The moments are spins alone, and a site's is that within a sphere whose radius is about 0.4 of its atom's shortest bond.", "A label such as O2 counts that element's sites, in the structure's order.", "In our tests on oxides, the gap in r²SCAN with a U missed measured ones by 0.5 eV on average, and was about as often too wide as too narrow."], "caution": "Some of these results are doubtful; see the notes after them.", "values": {"magnetic_order": "antiferromagnetic", "kind_of_order_is_decided_in_this_method": true, "net_moment_μB_per_formula_unit": 0.0, "site_moments_μB": {"Fe": [3.67, -3.67], "O2": [0.19, -0.19]}, "list_of_orders": [{"order": "the ground state's order (spins opposed in all of the Fe–Fe pairs at 3.89 Å, none at 5.59 Å, none at 6.09 Å and all at 6.89 Å)", "energy_meV_per_magnetic_atom": -150}, {"order": "spins opposed in all of the Fe–Fe pairs at 3.89 Å, all at 5.59 Å, all at 6.09 Å and none at 6.89 Å", "energy_meV_per_magnetic_atom": -149}, {"order": "spins opposed in all of the Fe–Fe pairs at 3.89 Å, all at 5.59 Å, none at 6.09 Å and none at 6.89 Å", "energy_meV_per_magnetic_atom": -148}, {"order": "spins opposed in all of the Fe–Fe pairs at 3.89 Å, none at 5.59 Å, all at 6.09 Å and all at 6.89 Å", "energy_meV_per_magnetic_atom": -147}, {"order": "parallel spins", "energy_meV_per_magnetic_atom": 0}]}, "structure": {"cell": {"a": 6.255, "b": 11.303, "c": 6.879}, "sites": [["Rb", "4a", 0.25, 0, 0], ["Rb", "4g", 0, 0.25, 0.3449], ["Na", "4b", 0.25, 0, 0.5], ["Fe", "4g", 0, 0.25, 0.8364], ["O", "4e", 0.25, 0.25, 0], ["O", "8m", 0, 0.1107, 0.6879]], "relaxed_in": "r²SCAN+U (U = 2.5 eV on Fe)", "starting_structure": "a calculated one from the Open Quantum Materials Database"}, "ground_state": {"method": "r²SCAN+U", "program": "dft", "energy_above_hull_meV_per_atom": 0}, "notes_on_the_results": {"notes": ["By their coarse meshes of k-points, the list's energies can be several meV off.", "Spins are opposed in all of the Fe–Fe pairs at 3.85 Å and in none at 5.59 Å. The pairs that O bridges at over 140° are Fe–O–Fe at 3.85 Å (180°), all opposed.", "This is the lowest state found from 11 collinear starts. The list's distances and energies, per Fe, are from rougher runs with fewer k-points, on the structure relaxed from parallel spins. With the two compared states relaxed and with the full k-points, this state lies 154 meV per Fe below parallel spins. The list leaves out further states, from −77 up."]}}